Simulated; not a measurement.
{"formula": "C17H17NO2S", "space_group": "P2_1", "property": "effective masses", "method": {"name": "r²SCAN+rVV10 without spin–orbit coupling or phonons, as the bare bands' conductivity masses, averaged over each edge's carriers at 300 K", "program": "The DFT code and BoltzTraP2 26.3.1"}, "notes": ["A carrier's mass is the harmonic mean over directions.", "The distance to the next band is the least at one k-point, among the states within 0.1 eV of the edge.", "A density-of-states mass gives the effective density of states at 300 K, and can lie under the conductivity mass where a band isn't parabolic.", "Values are capped at 50 mₑ. A heavier mass is only rough, and the interpolation's noise can make it far too light.", "Coordinates of k are in the reciprocal axes of the conventional cell.", "The remaining notes are on the crystal's structure and ground state.", "In a crystal of molecules, the gap in r²SCAN+rVV10 was typically 35 to 45% narrower than by G₀W₀ in our tests."], "values": {"electron_mass_mₑ": 3.3, "electron_masses_by_direction_mₑ": {"along a": 1.6, "along b": 5.4, "normal to the ab plane": 12}, "electron_density_of_states_mass_mₑ": 5.7, "effective_density_of_conduction_states_at_300_K_per_cm3": 3.4e+20, "conduction_bottom_at": "near k = (0.5, 0.39, 0)", "distance_to_the_next_conduction_band_eV": 0.0, "hole_mass_mₑ": 36, "hole_masses_by_direction_mₑ": {"along a": 20, "along b": 43, "normal to the ab plane": "over 50"}, "hole_density_of_states_mass_mₑ": 15, "effective_density_of_valence_states_at_300_K_per_cm3": 1.4e+21, "valence_top_at": "zone-boundary point k = (0.5, 0, −0.5)", "distance_to_the_next_valence_band_eV": 0.0}, "structure": {"cell": {"a": 5.286, "b": 8.626, "c": 14.826, "beta": 94.52}, "sites": [["C", "2a", -0.0111, 0, 0.269], ["C", "2a", 0.0845, 0.6981, 0.4333], ["C", "2a", 0.0808, 0.0867, 0.3432], ["C", "2a", 0.0907, 0.5983, 0.0456], ["C", "2a", 0.099, 0.0147, 0.1873], ["C", "2a", 0.1828, 0.5389, 0.1288], ["C", "2a", 0.2246, 0.7127, 0.0033], ["C", "2a", 0.2576, 0.6897, 0.3566], ["C", "2a", 0.2785, 0.1916, 0.3365], ["C", "2a", 0.297, 0.1186, 0.1798], ["C", "2a", 0.3328, 0.5233, 0.3337], ["C", "2a", 0.3883, 0.2088, 0.2537], ["C", "2a", 0.4108, 0.5934, 0.1715], ["C", "2a", 0.4279, 0.4284, 0.4161], ["C", "2a", 0.458, 0.2094, 0.8708], ["C", "2a", 0.4508, 0.7686, 0.0455], ["C", "2a", 0.4801, 0.0259, 0.7402], ["H", "2a", 0.0023, 0.8136, 0.4374], ["H", "2a", -0.0027, 0.076, 0.4071], ["H", "2a", 0.0315, 0.9455, 0.1293], ["H", "2a", 0.0871, 0.0548, 0.9861], ["H", "2a", 0.0725, 0.1159, 0.5765], ["H", "2a", 0.0775, 0.448, 0.16], ["H", "2a", 0.1706, 0.4228, 0.7241], ["H", "2a", 0.1912, 0.6732, 0.4974], ["H", "2a", 0.1548, 0.7569, 0.9376], ["H", "2a", 0.1534, 0.7331, 0.2946], ["H", "2a", 0.159, 0.4659, 0.3057], ["H", "2a", 0.2807, 0.2521, 0.8382], ["H", "2a", 0.314, 0.0936, 0.7157], ["H", "2a", 0.3848, 0.1311, 0.1165], ["H", "2a", 0.4008, 0.2135, 0.4724], ["H", "2a", 0.4433, 0.3579, 0.9869], ["H", "2a", 0.4453, 0.8646, 0.4149], ["O", "2a", 0.4623, 0.9874, 0.5153], ["O", "2a", 0.4809, 0.7797, 0.3741], ["N", "2a", 0.3674, 0.2758, 0.414], ["S", "2a", 0.347, 0.8308, 0.7559]], "relaxed_in": "r²SCAN+rVV10", "starting_structure": "a measured one from the Crystallography Open Database"}, "ground_state": {"method": "r²SCAN+rVV10", "program": "dft", "energy_above_hull_meV_per_atom": 163, "magnetic_order": "none"}, "notes_on_the_results": {"notes": ["Holes, whose edge lies at the zone-boundary point k = (0.5, 0, −0.5): 19.8 mₑ along a, 43.3 along b and 110 normal to the ab plane, with a harmonic mean of 36.3. Their density-of-states mass, with all bands and valleys, is 14.5 mₑ. At the edge's own wavevector, the next band lies 0.03 eV lower. Among the states within 0.1 eV of the edge, that vertical distance falls to zero."], "on_the_method": {"known_error": "We have no test on crystals of molecules or on bands as narrow as its electrons' and holes', whose masses depend strongly on the functional, and whose real carriers often hop as small polarons."}}, "run_times": {"this_property": ["r²SCAN+rVV10 single point with band energies, 6 runs (76 atoms, 16 k-points): from 11 s (bands at 1 k-point) to 2.2 min (bands at 320 k-points) on 16 vCPUs (AMD EPYC), summing to 7.0 min.", "BoltzTraP2, band interpolation and Boltzmann transport (76 atoms, 8 bands, 464 irreducible k-points): 4 s on 4 vCPUs (AMD EPYC).", "Together these used 1.9 vCPU-hours."]}}